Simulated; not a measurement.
{"material": "monolayer MoSe₂ on TiC(100)", "family": "contacts to monolayer semiconductors", "design": {"channel": "MoSe2", "contact": "TiC", "face": null}, "system": "monolayer MoSe₂ on TiC(100)", "channel": "MoSe₂", "contact": "TiC", "contact_structure": "rock salt", "contact_face": "(100)", "method": "One unstrained sheet on a slab of the contact, relaxed in r²SCAN+rVV10 by our DFT code, with 0.1 eV of Gaussian smearing, from a structure that the learned potential PET-MAD had chosen and relaxed. The free sheet's HSE06 band edges, with spin–orbit shifts from r²SCAN in VASP, are placed by the electrostatic potential at the sheet's innermost atoms. The values are the cells' weighted mean.", "check_against_measurements": {"summary": "Against published spectra of 18 monolayers on clean conductors (such as those of Bruix et al.), hole barriers were 0.20 eV off (root mean square, and 0.64 at worst), and the change from one channel to another 0.13 eV off, while three monolayer transistors' electron barriers (Xing et al. and Liu et al.) were 0.16 to 0.63 eV under the calculated ones. The change from one contact to another is much less sure: in those spectra it was 0.23 eV off, no better than predicting no change (0.20), and in devices, mostly of thicker flakes that were calculated as one sheet, it was 0.34 eV off against 0.42, a gain that rests on one laboratory's series, with only 5 of 14 large calculated changes measured at half their size or more. One more measured contact gave no result, as its relaxation didn't settle. A later comparison, with one spectrum each of MoSSe, WSSe, PtTe₂, phosphorene, arsenene and PbI₂ (such as that of Sakano et al.), was worse: their hole barriers were 0.38 eV off (0.73 for phosphorene), and a change of channel 0.41 eV, against 0.73 for predicting none. Beyond those, only the dichalcogenides of Mo and W, PtSe₂, InSe and GaSe were compared. The other properties, the metallic compounds and most of the other contacts weren't.", "properties": {"electron barrier": {"bar": "missed, with an error of 0.23 eV in a change of contact in spectra, against 0.20 for predicting no change, though it met the bar in devices and, over all the spectra, for a change of channel", "least_change_taken_as_resolved": "0.45 eV"}, "hole barrier": {"bar": "missed, with an error of 0.23 eV in a change of contact in spectra, against 0.20 for predicting no change, though it met the bar in devices and, over all the spectra, for a change of channel", "least_change_taken_as_resolved": "0.45 eV"}}, "failed": {"a barrier's change between two contacts, against spectra": "an error in a change of 0.23 eV, against a bar of 0.40 and 0.20 for predicting no change, though it beat that against devices"}}, "limits": "This is an ideal, clean and static contact to an undoped sheet, unlike a metal that is evaporated straight onto one. The free sheet's edges are moved rigidly, which leaves out the contact's screening of the gap and the mixing of their states. Barriers read from transistors can be far lower. Only pure Fe, Co and Ni have spin, and no charge density wave is looked for, though a contact's free top layer can relax into one. The sheet can shift one thin slab's work function by up to about 0.3 eV.", "definitions": "The electron barrier is the sheet's conduction edge less the Fermi level, and the hole barrier the Fermi level less its valence edge. The spacing is between the two facing planes of atoms. The work of separation parts the two without letting either relax.", "free_sheet": {"structure": "2H", "lattice_A": [3.304, 3.304], "ionisation_energy_eV": 5.622, "electron_affinity_eV": 3.817}, "values": {"electron_barrier_eV": 0.746, "hole_barrier_eV": 1.059, "work_function_of_slab_underside_eV": 4.632, "vacuum_level_change_on_adding_sheet_eV": -0.063, "rigid_work_of_separation_J_per_m2": 0.446, "spacing_between_outer_planes_A": 3.212}, "cells": [{"contact_thickness": "5 planes", "contact_strains": [0.0413, -0.0276], "area_A2": 113.42, "weight": 0.5, "values": {"electron_barrier_eV": 0.774, "hole_barrier_eV": 1.031, "work_function_of_slab_underside_eV": 4.661, "vacuum_level_change_on_adding_sheet_eV": -0.064, "rigid_work_of_separation_J_per_m2": 0.447, "spacing_between_outer_planes_A": 3.203}, "largest_force_eV_per_A": 0.006, "structure_from_learned_potential": {"cell_A": [[-9.911, 0.0, 0.0], [3.304, -11.444, 0.0], [0.0, 0.0, 29.21]], "symbols": ["Mo", "Se", "Se", "Mo", "Se", "Se", "Mo", "Se", "Se", "Mo", "Se", "Se", "Mo", "Se", "Se", "Mo", "Se", "Se", "Mo", "Se", "Se", "Mo", "Se", "Se", "Mo", "Se", "Se", "Mo", "Se", "Se", "Mo", "Se", "Se", "Mo", "Se", "Se", "Ti", "Ti", "Ti", "Ti", "Ti", "Ti", "Ti", "Ti", "Ti", "Ti", "Ti", "Ti", "C", "C", "C", "C", "C", "C", "C", "C", "C", "C", "C", "C", "Ti", "Ti", "Ti", "Ti", "Ti", "Ti", "Ti", "Ti", "Ti", "Ti", "Ti", "Ti", "C", "C", "C", "C", "C", "C", "C", "C", "C", "C", "C", "C", "Ti", "Ti", "Ti", "Ti", "Ti", "Ti", "Ti", "Ti", "Ti", "Ti", "Ti", "Ti", "C", "C", "C", "C", "C", "C", "C", "C", "C", "C", "C", "C", "Ti", "Ti", "Ti", "Ti", "Ti", "Ti", "Ti", "Ti", "Ti", "Ti", "Ti", "Ti", "C", "C", "C", "C", "C", "C", "C", "C", "C", "C", "C", "C", "Ti", "Ti", "Ti", "Ti", "Ti", "Ti", "Ti", "Ti", "Ti", "Ti", "Ti", "Ti", "C", "C", "C", "C", "C", "C", "C", "C", "C", "C", "C", "C"], "positions_A": [[-11.761, -10.973, 20.524], [-11.763, -9.079, 22.21], [-11.76, -9.061, 18.91], [-13.423, -8.109, 20.572], [-13.446, -6.186, 22.21], [-13.46, -6.227, 18.92], [-15.108, -5.242, 20.545], [-15.099, -3.316, 22.167], [-15.104, -3.354, 18.865], [-8.464, -10.962, 20.501], [-8.47, -9.076, 22.196], [-8.459, -9.035, 18.884], [-10.12, -8.107, 20.55], [-10.141, -6.188, 22.196], [-10.161, -6.22, 18.884], [-11.799, -5.252, 20.531], [-11.785, -3.324, 22.154], [-11.806, -3.372, 18.832], [-13.439, -2.393, 20.493], [-13.412, -0.492, 22.161], [-13.412, -0.482, 18.842], [-5.166, -10.953, 20.516], [-5.176, -9.068, 22.209], [-5.155, -9.019, 18.915], [-6.826, -8.091, 20.555], [-6.857, -6.176, 22.2], [-6.853, -6.189, 18.904], [-8.509, -5.231, 20.52], [-8.504, -3.311, 22.15], [-8.502, -3.325, 18.834], [-10.149, -2.372, 20.473], [-10.127, -0.483, 22.152], [-10.112, -0.438, 18.827], [-6.841, -2.375, 20.495], [-6.823, -0.48, 22.167], [-6.805, -0.445, 18.867], [-6.055, -1.906, 15.575], [-3.033, -0.948, 15.591], [-0.004, -0.007, 15.595], [-5.225, -4.765, 15.573], [-2.197, -3.807, 15.593], [0.833, -2.866, 15.589], [-4.404, -7.63, 15.578], [-1.371, -6.67, 15.575], [1.66, -5.725, 15.576], [-3.583, -10.493, 15.572], [-0.558, -9.534, 15.575], [2.473, -8.589, 15.576], [-5.516, -9.548, 15.639], [-2.488, -8.571, 15.641], [0.551, -7.627, 15.646], [-7.992, -0.963, 15.646], [-1.66, -11.434, 15.643], [1.37, -10.492, 15.648], [-7.146, -3.821, 15.644], [-4.119, -2.847, 15.641], [-1.102, -1.904, 15.649], [-6.32, -6.685, 15.638], [-3.294, -5.705, 15.637], [-0.268, -4.76, 15.649], [-7.984, -0.954, 13.486], [-1.652, -11.444, 13.486], [1.376, -10.49, 13.486], [-7.158, -3.815, 13.486], [-4.13, -2.861, 13.486], [-1.101, -1.907, 13.486], [-6.332, -6.676, 13.486], [-3.304, -5.722, 13.486], [-0.275, -4.768, 13.486], [-5.506, -9.537, 13.486], [-2.478, -8.583, 13.486], [0.551, -7.63, 13.486], [2.478, -8.583, 13.503], [-4.405, -7.63, 13.503], [-1.376, -6.676, 13.503], [3.304, -11.444, 13.503], [-3.579, -10.49, 13.503], [-0.551, -9.537, 13.503], [0.826, -2.861, 13.503], [-6.057, -1.907, 13.503], [-3.028, -0.954, 13.503], [1.652, -5.722, 13.503], [-5.231, -4.768, 13.503], [-2.202, -3.815, 13.503], [0.0, 0.0, 11.332], [-3.579, -10.49, 11.332], [-0.551, -9.537, 11.332], [0.826, -2.861, 11.332], [-6.057, -1.907, 11.332], [-3.028, -0.954, 11.332], [1.652, -5.722, 11.332], [-5.231, -4.768, 11.332], [-2.202, -3.815, 11.332], [2.478, -8.583, 11.332], [-4.405, -7.63, 11.332], [-1.376, -6.676, 11.332], [0.551, -7.63, 11.332], [-6.332, -6.676, 11.332], [-3.304, -5.722, 11.332], [1.376, -10.49, 11.332], [-5.506, -9.537, 11.332], [-2.478, -8.583, 11.332], [-1.101, -1.907, 11.332], [-7.984, -0.954, 11.332], [-1.652, -11.444, 11.332], [-0.275, -4.768, 11.332], [-7.158, -3.815, 11.332], [-4.13, -2.861, 11.332], [1.376, -10.49, 9.185], [-5.506, -9.537, 9.185], [-2.478, -8.583, 9.185], [-1.101, -1.907, 9.185], [-7.984, -0.954, 9.185], [-1.652, -11.444, 9.185], [-0.275, -4.768, 9.185], [-7.158, -3.815, 9.185], [-4.13, -2.861, 9.185], [0.551, -7.63, 9.185], [-6.332, -6.676, 9.185], [-3.304, -5.722, 9.185], [-1.376, -6.676, 9.173], [1.652, -5.722, 9.173], [-5.231, -4.768, 9.173], [-0.551, -9.537, 9.173], [2.478, -8.583, 9.173], [-4.405, -7.63, 9.173], [-3.028, -0.954, 9.173], [3.304, -11.444, 9.173], [-3.579, -10.49, 9.173], [-2.202, -3.815, 9.173], [0.826, -2.861, 9.173], [-6.057, -1.907, 9.173], [-0.551, -9.537, 7.099], [2.478, -8.583, 7.099], [-4.405, -7.63, 7.099], [-3.028, -0.954, 7.099], [3.304, -11.444, 7.099], [-3.579, -10.49, 7.099], [-2.202, -3.815, 7.099], [0.826, -2.861, 7.099], [-6.057, -1.907, 7.099], [-1.376, -6.676, 7.099], [1.652, -5.722, 7.099], [-5.231, -4.768, 7.099], [-3.304, -5.722, 7.0], [-0.275, -4.768, 7.0], [-7.158, -3.815, 7.0], [-2.478, -8.583, 7.0], [0.551, -7.63, 7.0], [-6.332, -6.676, 7.0], [-1.652, -11.444, 7.0], [1.376, -10.49, 7.0], [-5.506, -9.537, 7.0], [-4.13, -2.861, 7.0], [-1.101, -1.907, 7.0], [-7.984, -0.954, 7.0]]}, "structure_after_dft": {"cell_A": [[-9.911, 0.0, 0.0], [3.304, -11.444, 0.0], [0.0, 0.0, 29.21]], "symbols": ["Mo", "Se", "Se", "Mo", "Se", "Se", "Mo", "Se", "Se", "Mo", "Se", "Se", "Mo", "Se", "Se", "Mo", "Se", "Se", "Mo", "Se", "Se", "Mo", "Se", "Se", "Mo", "Se", "Se", "Mo", "Se", "Se", "Mo", "Se", "Se", "Mo", "Se", "Se", "Ti", "Ti", "Ti", "Ti", "Ti", "Ti", "Ti", "Ti", "Ti", "Ti", "Ti", "Ti", "C", "C", "C", "C", "C", "C", "C", "C", "C", "C", "C", "C", "Ti", "Ti", "Ti", "Ti", "Ti", "Ti", "Ti", "Ti", "Ti", "Ti", "Ti", "Ti", "C", "C", "C", "C", "C", "C", "C", "C", "C", "C", "C", "C", "Ti", "Ti", "Ti", "Ti", "Ti", "Ti", "Ti", "Ti", "Ti", "Ti", "Ti", "Ti", "C", "C", "C", "C", "C", "C", "C", "C", "C", "C", "C", "C", "Ti", "Ti", "Ti", "Ti", "Ti", "Ti", "Ti", "Ti", "Ti", "Ti", "Ti", "Ti", "C", "C", "C", "C", "C", "C", "C", "C", "C", "C", "C", "C", "Ti", "Ti", "Ti", "Ti", "Ti", "Ti", "Ti", "Ti", "Ti", "Ti", "Ti", "Ti", "C", "C", "C", "C", "C", "C", "C", "C", "C", "C", "C", "C"], "positions_A": [[-11.758, -10.972, 20.495], [-11.754, -9.081, 22.182], [-11.752, -9.055, 18.87], [-13.414, -8.109, 20.548], [-13.441, -6.188, 22.19], [-13.451, -6.224, 18.884], [-15.103, -5.243, 20.524], [-15.103, -3.314, 22.141], [-15.104, -3.36, 18.83], [-8.462, -10.955, 20.475], [-8.463, -9.07, 22.171], [-8.452, -9.026, 18.848], [-10.113, -8.102, 20.526], [-10.137, -6.184, 22.171], [-10.161, -6.213, 18.852], [-11.797, -5.248, 20.512], [-11.788, -3.318, 22.13], [-11.811, -3.369, 18.803], [-13.441, -2.391, 20.47], [-13.411, -0.488, 22.132], [-13.41, -0.482, 18.808], [-5.162, -10.95, 20.489], [-5.167, -9.066, 22.184], [-5.148, -9.017, 18.876], [-6.818, -8.088, 20.532], [-6.854, -6.172, 22.177], [-6.847, -6.188, 18.871], [-8.506, -5.226, 20.496], [-8.504, -3.304, 22.122], [-8.51, -3.323, 18.801], [-10.151, -2.366, 20.449], [-10.125, -0.474, 22.124], [-10.115, -0.433, 18.795], [-6.843, -2.373, 20.466], [-6.819, -0.478, 22.137], [-6.807, -0.444, 18.824], [-6.055, -1.905, 15.583], [-3.036, -0.946, 15.607], [-0.005, -0.011, 15.612], [-5.226, -4.762, 15.585], [-2.195, -3.804, 15.611], [0.838, -2.868, 15.604], [-4.407, -7.63, 15.587], [-1.37, -6.669, 15.591], [1.659, -5.727, 15.582], [-3.583, -10.495, 15.586], [-0.56, -9.534, 15.586], [2.467, -8.593, 15.592], [-5.515, -9.548, 15.676], [-2.489, -8.576, 15.672], [0.549, -7.63, 15.676], [-7.987, -0.963, 15.676], [-1.662, -11.437, 15.674], [1.367, -10.493, 15.682], [-7.146, -3.82, 15.674], [-4.123, -2.85, 15.677], [-1.099, -1.908, 15.686], [-6.325, -6.683, 15.673], [-3.297, -5.711, 15.676], [-0.265, -4.767, 15.68], [-7.984, -0.954, 13.494], [-1.652, -11.444, 13.494], [1.376, -10.49, 13.494], [-7.158, -3.815, 13.494], [-4.13, -2.861, 13.494], [-1.101, -1.907, 13.494], [-6.332, -6.676, 13.494], [-3.304, -5.722, 13.494], [-0.275, -4.768, 13.494], [-5.506, -9.537, 13.494], [-2.478, -8.583, 13.494], [0.551, -7.63, 13.494], [2.478, -8.583, 13.52], [-4.405, -7.63, 13.52], [-1.376, -6.676, 13.52], [3.304, -11.444, 13.52], [-3.579, -10.49, 13.52], [-0.551, -9.537, 13.52], [0.826, -2.861, 13.52], [-6.057, -1.907, 13.52], [-3.028, -0.954, 13.52], [1.652, -5.722, 13.52], [-5.231, -4.768, 13.52], [-2.202, -3.815, 13.52], [0.0, 0.0, 11.354], [-3.579, -10.49, 11.354], [-0.551, -9.537, 11.354], [0.826, -2.861, 11.354], [-6.057, -1.907, 11.354], [-3.028, -0.954, 11.354], [1.652, -5.722, 11.354], [-5.231, -4.768, 11.354], [-2.202, -3.815, 11.354], [2.478, -8.583, 11.354], [-4.405, -7.63, 11.354], [-1.376, -6.676, 11.354], [0.551, -7.63, 11.352], [-6.332, -6.676, 11.352], [-3.304, -5.722, 11.352], [1.376, -10.49, 11.352], [-5.506, -9.537, 11.352], [-2.478, -8.583, 11.352], [-1.101, -1.907, 11.352], [-7.984, -0.954, 11.352], [-1.652, -11.444, 11.352], [-0.275, -4.768, 11.352], [-7.158, -3.815, 11.352], [-4.13, -2.861, 11.352], [1.376, -10.49, 9.214], [-5.506, -9.537, 9.214], [-2.478, -8.583, 9.214], [-1.101, -1.907, 9.214], [-7.984, -0.954, 9.214], [-1.652, -11.444, 9.214], [-0.275, -4.768, 9.214], [-7.158, -3.815, 9.214], [-4.13, -2.861, 9.214], [0.551, -7.63, 9.214], [-6.332, -6.676, 9.214], [-3.304, -5.722, 9.214], [-1.376, -6.676, 9.186], [1.652, -5.722, 9.186], [-5.231, -4.768, 9.186], [-0.551, -9.537, 9.186], [2.478, -8.583, 9.186], [-4.405, -7.63, 9.186], [-3.028, -0.954, 9.186], [3.304, -11.444, 9.186], [-3.579, -10.49, 9.186], [-2.202, -3.815, 9.186], [0.826, -2.861, 9.186], [-6.057, -1.907, 9.186], [-0.551, -9.537, 7.119], [2.478, -8.583, 7.119], [-4.405, -7.63, 7.119], [-3.028, -0.954, 7.119], [3.304, -11.444, 7.119], [-3.579, -10.49, 7.119], [-2.202, -3.815, 7.119], [0.826, -2.861, 7.119], [-6.057, -1.907, 7.119], [-1.376, -6.676, 7.119], [1.652, -5.722, 7.119], [-5.231, -4.768, 7.119], [-3.304, -5.722, 7.018], [-0.275, -4.768, 7.018], [-7.158, -3.815, 7.018], [-2.478, -8.583, 7.018], [0.551, -7.63, 7.018], [-6.332, -6.676, 7.018], [-1.652, -11.444, 7.018], [1.376, -10.49, 7.018], [-5.506, -9.537, 7.018], [-4.13, -2.861, 7.018], [-1.101, -1.907, 7.018], [-7.984, -0.954, 7.018]]}}, {"contact_thickness": "6 planes", "contact_strains": [0.0413, -0.0276], "area_A2": 113.42, "weight": 0.5, "values": {"electron_barrier_eV": 0.717, "hole_barrier_eV": 1.088, "work_function_of_slab_underside_eV": 4.603, "vacuum_level_change_on_adding_sheet_eV": -0.062, "rigid_work_of_separation_J_per_m2": 0.444, "spacing_between_outer_planes_A": 3.221}, "largest_force_eV_per_A": 0.008, "structure_from_learned_potential": {"cell_A": [[-9.911, 0.0, 0.0], [3.304, -11.444, 0.0], [0.0, 0.0, 31.377]], "symbols": ["Mo", "Se", "Se", "Mo", "Se", "Se", "Mo", "Se", "Se", "Mo", "Se", "Se", "Mo", "Se", "Se", "Mo", "Se", "Se", "Mo", "Se", "Se", "Mo", "Se", "Se", "Mo", "Se", "Se", "Mo", "Se", "Se", "Mo", "Se", "Se", "Mo", "Se", "Se", "Ti", "Ti", "Ti", "Ti", "Ti", "Ti", "Ti", "Ti", "Ti", "Ti", "Ti", "Ti", "C", "C", "C", "C", "C", "C", "C", "C", "C", "C", "C", "C", "Ti", "Ti", "Ti", "Ti", "Ti", "Ti", "Ti", "Ti", "Ti", "Ti", "Ti", "Ti", "C", "C", "C", "C", "C", "C", "C", "C", "C", "C", "C", "C", "Ti", "Ti", "Ti", "Ti", "Ti", "Ti", "Ti", "Ti", "Ti", "Ti", "Ti", "Ti", "C", "C", "C", "C", "C", "C", "C", "C", "C", "C", "C", "C", "Ti", "Ti", "Ti", "Ti", "Ti", "Ti", "Ti", "Ti", "Ti", "Ti", "Ti", "Ti", "C", "C", "C", "C", "C", "C", "C", "C", "C", "C", "C", "C", "Ti", "Ti", "Ti", "Ti", "Ti", "Ti", "Ti", "Ti", "Ti", "Ti", "Ti", "Ti", "C", "C", "C", "C", "C", "C", "C", "C", "C", "C", "C", "C", "Ti", "Ti", "Ti", "Ti", "Ti", "Ti", "Ti", "Ti", "Ti", "Ti", "Ti", "Ti", "C", "C", "C", "C", "C", "C", "C", "C", "C", "C", "C", "C"], "positions_A": [[-11.769, -10.962, 22.691], [-11.771, -9.067, 24.377], [-11.768, -9.049, 21.077], [-13.431, -8.098, 22.738], [-13.454, -6.175, 24.375], [-13.468, -6.215, 21.085], [-15.117, -5.231, 22.71], [-15.107, -3.305, 24.333], [-15.111, -3.342, 21.031], [-8.472, -10.951, 22.668], [-8.478, -9.065, 24.364], [-8.468, -9.025, 21.051], [-10.128, -8.096, 22.716], [-10.15, -6.176, 24.362], [-10.168, -6.21, 21.05], [-11.807, -5.24, 22.697], [-11.793, -3.313, 24.321], [-11.813, -3.36, 20.998], [-13.446, -2.381, 22.66], [-13.42, -0.481, 24.328], [-13.42, -0.47, 21.01], [-5.174, -10.942, 22.683], [-5.184, -9.057, 24.375], [-5.164, -9.008, 21.081], [-6.834, -8.08, 22.722], [-6.865, -6.165, 24.366], [-6.862, -6.178, 21.069], [-8.517, -5.22, 22.687], [-8.511, -3.3, 24.316], [-8.51, -3.314, 21.001], [-10.156, -2.36, 22.64], [-10.135, -0.472, 24.319], [-10.12, -0.427, 20.994], [-6.848, -2.363, 22.662], [-6.831, -0.469, 24.334], [-6.814, -0.433, 21.033], [-6.055, -1.906, 17.741], [-3.033, -0.948, 17.756], [-0.004, -0.007, 17.761], [-5.225, -4.765, 17.739], [-2.197, -3.806, 17.759], [0.833, -2.866, 17.755], [-4.404, -7.63, 17.744], [-1.37, -6.67, 17.742], [1.66, -5.725, 17.743], [-3.583, -10.494, 17.738], [-0.557, -9.534, 17.741], [2.473, -8.589, 17.742], [-5.515, -9.548, 17.806], [-2.488, -8.571, 17.808], [0.551, -7.627, 17.813], [-7.992, -0.963, 17.813], [-1.66, -11.434, 17.811], [1.37, -10.492, 17.815], [-7.146, -3.821, 17.812], [-4.119, -2.848, 17.809], [-1.101, -1.904, 17.816], [-6.32, -6.685, 17.806], [-3.294, -5.706, 17.804], [-0.267, -4.76, 17.816], [-7.984, -0.954, 15.65], [-1.652, -11.444, 15.65], [1.376, -10.49, 15.65], [-7.158, -3.815, 15.65], [-4.13, -2.861, 15.65], [-1.101, -1.907, 15.65], [-6.332, -6.676, 15.65], [-3.304, -5.722, 15.65], [-0.275, -4.768, 15.65], [-5.506, -9.537, 15.65], [-2.478, -8.583, 15.65], [0.551, -7.63, 15.65], [2.478, -8.583, 15.67], [-4.405, -7.63, 15.67], [-1.376, -6.676, 15.67], [3.304, -11.444, 15.67], [-3.579, -10.49, 15.67], [-0.551, -9.537, 15.67], [0.826, -2.861, 15.67], [-6.057, -1.907, 15.67], [-3.028, -0.954, 15.67], [1.652, -5.722, 15.67], [-5.231, -4.768, 15.67], [-2.202, -3.815, 15.67], [0.0, 0.0, 13.498], [-3.579, -10.49, 13.498], [-0.551, -9.537, 13.498], [0.826, -2.861, 13.498], [-6.057, -1.907, 13.498], [-3.028, -0.954, 13.498], [1.652, -5.722, 13.498], [-5.231, -4.768, 13.498], [-2.202, -3.815, 13.498], [2.478, -8.583, 13.498], [-4.405, -7.63, 13.498], [-1.376, -6.676, 13.498], [0.551, -7.63, 13.502], [-6.332, -6.676, 13.502], [-3.304, -5.722, 13.502], [1.376, -10.49, 13.502], [-5.506, -9.537, 13.502], [-2.478, -8.583, 13.502], [-1.101, -1.907, 13.502], [-7.984, -0.954, 13.502], [-1.652, -11.444, 13.502], [-0.275, -4.768, 13.502], [-7.158, -3.815, 13.502], [-4.13, -2.861, 13.502], [1.376, -10.49, 11.335], [-5.506, -9.537, 11.335], [-2.478, -8.583, 11.335], [-1.101, -1.907, 11.335], [-7.984, -0.954, 11.335], [-1.652, -11.444, 11.335], [-0.275, -4.768, 11.335], [-7.158, -3.815, 11.335], [-4.13, -2.861, 11.335], [0.551, -7.63, 11.335], [-6.332, -6.676, 11.335], [-3.304, -5.722, 11.335], [-1.376, -6.676, 11.331], [1.652, -5.722, 11.331], [-5.231, -4.768, 11.331], [-0.551, -9.537, 11.331], [2.478, -8.583, 11.331], [-4.405, -7.63, 11.331], [-3.028, -0.954, 11.331], [3.304, -11.444, 11.331], [-3.579, -10.49, 11.331], [-2.202, -3.815, 11.331], [0.826, -2.861, 11.331], [-6.057, -1.907, 11.331], [-0.551, -9.537, 9.187], [2.478, -8.583, 9.187], [-4.405, -7.63, 9.187], [-3.028, -0.954, 9.187], [3.304, -11.444, 9.187], [-3.579, -10.49, 9.187], [-2.202, -3.815, 9.187], [0.826, -2.861, 9.187], [-6.057, -1.907, 9.187], [-1.376, -6.676, 9.187], [1.652, -5.722, 9.187], [-5.231, -4.768, 9.187], [-3.304, -5.722, 9.172], [-0.275, -4.768, 9.172], [-7.158, -3.815, 9.172], [-2.478, -8.583, 9.172], [0.551, -7.63, 9.172], [-6.332, -6.676, 9.172], [-1.652, -11.444, 9.172], [1.376, -10.49, 9.172], [-5.506, -9.537, 9.172], [-4.13, -2.861, 9.172], [-1.101, -1.907, 9.172], [-7.984, -0.954, 9.172], [-2.478, -8.583, 7.099], [0.551, -7.63, 7.099], [-6.332, -6.676, 7.099], [-1.652, -11.444, 7.099], [1.376, -10.49, 7.099], [-5.506, -9.537, 7.099], [-4.13, -2.861, 7.099], [-1.101, -1.907, 7.099], [-7.984, -0.954, 7.099], [-3.304, -5.722, 7.099], [-0.275, -4.768, 7.099], [-7.158, -3.815, 7.099], [-5.231, -4.768, 7.0], [-2.202, -3.815, 7.0], [0.826, -2.861, 7.0], [-4.405, -7.63, 7.0], [-1.376, -6.676, 7.0], [1.652, -5.722, 7.0], [-3.579, -10.49, 7.0], [-0.551, -9.537, 7.0], [2.478, -8.583, 7.0], [-6.057, -1.907, 7.0], [-3.028, -0.954, 7.0], [3.304, -11.444, 7.0]]}, "structure_after_dft": {"cell_A": [[-9.911, 0.0, 0.0], [3.304, -11.444, 0.0], [0.0, 0.0, 31.377]], "symbols": ["Mo", "Se", "Se", "Mo", "Se", "Se", "Mo", "Se", "Se", "Mo", "Se", "Se", "Mo", "Se", "Se", "Mo", "Se", "Se", "Mo", "Se", "Se", "Mo", "Se", "Se", "Mo", "Se", "Se", "Mo", "Se", "Se", "Mo", "Se", "Se", "Mo", "Se", "Se", "Ti", "Ti", "Ti", "Ti", "Ti", "Ti", "Ti", "Ti", "Ti", "Ti", "Ti", "Ti", "C", "C", "C", "C", "C", "C", "C", "C", "C", "C", "C", "C", "Ti", "Ti", "Ti", "Ti", "Ti", "Ti", "Ti", "Ti", "Ti", "Ti", "Ti", "Ti", "C", "C", "C", "C", "C", "C", "C", "C", "C", "C", "C", "C", "Ti", "Ti", "Ti", "Ti", "Ti", "Ti", "Ti", "Ti", "Ti", "Ti", "Ti", "Ti", "C", "C", "C", "C", "C", "C", "C", "C", "C", "C", "C", "C", "Ti", "Ti", "Ti", "Ti", "Ti", "Ti", "Ti", "Ti", "Ti", "Ti", "Ti", "Ti", "C", "C", "C", "C", "C", "C", "C", "C", "C", "C", "C", "C", "Ti", "Ti", "Ti", "Ti", "Ti", "Ti", "Ti", "Ti", "Ti", "Ti", "Ti", "Ti", "C", "C", "C", "C", "C", "C", "C", "C", "C", "C", "C", "C", "Ti", "Ti", "Ti", "Ti", "Ti", "Ti", "Ti", "Ti", "Ti", "Ti", "Ti", "Ti", "C", "C", "C", "C", "C", "C", "C", "C", "C", "C", "C", "C"], "positions_A": [[-11.766, -10.96, 22.659], [-11.763, -9.068, 24.345], [-11.762, -9.044, 21.034], [-13.423, -8.097, 22.71], [-13.449, -6.176, 24.352], [-13.458, -6.211, 21.046], [-15.11, -5.231, 22.686], [-15.11, -3.303, 24.306], [-15.111, -3.346, 20.994], [-8.47, -10.944, 22.64], [-8.472, -9.058, 24.334], [-8.461, -9.016, 21.011], [-10.122, -8.091, 22.69], [-10.144, -6.173, 24.335], [-10.168, -6.201, 21.015], [-11.804, -5.236, 22.676], [-11.795, -3.308, 24.296], [-11.818, -3.357, 20.969], [-13.448, -2.379, 22.635], [-13.42, -0.476, 24.298], [-13.419, -0.47, 20.973], [-5.171, -10.939, 22.654], [-5.176, -9.054, 24.347], [-5.158, -9.007, 21.038], [-6.827, -8.077, 22.694], [-6.861, -6.161, 24.34], [-6.854, -6.177, 21.033], [-8.513, -5.216, 22.66], [-8.511, -3.294, 24.288], [-8.516, -3.312, 20.967], [-10.157, -2.355, 22.615], [-10.133, -0.463, 24.29], [-10.123, -0.424, 20.961], [-6.85, -2.361, 22.632], [-6.828, -0.466, 24.302], [-6.816, -0.433, 20.988], [-6.055, -1.906, 17.727], [-3.036, -0.946, 17.75], [-0.005, -0.01, 17.755], [-5.227, -4.762, 17.728], [-2.195, -3.804, 17.754], [0.837, -2.868, 17.747], [-4.407, -7.63, 17.73], [-1.37, -6.669, 17.734], [1.659, -5.727, 17.727], [-3.583, -10.495, 17.73], [-0.559, -9.534, 17.73], [2.468, -8.593, 17.735], [-5.514, -9.547, 17.825], [-2.488, -8.577, 17.821], [0.549, -7.63, 17.824], [-7.987, -0.962, 17.825], [-1.662, -11.438, 17.823], [1.367, -10.493, 17.83], [-7.146, -3.82, 17.822], [-4.124, -2.851, 17.825], [-1.099, -1.908, 17.835], [-6.326, -6.682, 17.821], [-3.298, -5.712, 17.825], [-0.265, -4.767, 17.829], [-7.984, -0.954, 15.635], [-1.652, -11.444, 15.635], [1.376, -10.49, 15.635], [-7.158, -3.815, 15.635], [-4.13, -2.861, 15.635], [-1.101, -1.907, 15.635], [-6.332, -6.676, 15.635], [-3.304, -5.722, 15.635], [-0.275, -4.768, 15.635], [-5.506, -9.537, 15.635], [-2.478, -8.583, 15.635], [0.551, -7.63, 15.635], [2.478, -8.583, 15.667], [-4.405, -7.63, 15.667], [-1.376, -6.676, 15.667], [3.304, -11.444, 15.667], [-3.579, -10.49, 15.667], [-0.551, -9.537, 15.667], [0.826, -2.861, 15.667], [-6.057, -1.907, 15.667], [-3.028, -0.954, 15.667], [1.652, -5.722, 15.667], [-5.231, -4.768, 15.667], [-2.202, -3.815, 15.667], [0.0, 0.0, 13.498], [-3.579, -10.49, 13.498], [-0.551, -9.537, 13.498], [0.826, -2.861, 13.498], [-6.057, -1.907, 13.498], [-3.028, -0.954, 13.498], [1.652, -5.722, 13.498], [-5.231, -4.768, 13.498], [-2.202, -3.815, 13.498], [2.478, -8.583, 13.498], [-4.405, -7.63, 13.498], [-1.376, -6.676, 13.498], [0.551, -7.63, 13.509], [-6.332, -6.676, 13.509], [-3.304, -5.722, 13.509], [1.376, -10.49, 13.509], [-5.506, -9.537, 13.509], [-2.478, -8.583, 13.509], [-1.101, -1.907, 13.509], [-7.984, -0.954, 13.509], [-1.652, -11.444, 13.509], [-0.275, -4.768, 13.509], [-7.158, -3.815, 13.509], [-4.13, -2.861, 13.509], [1.376, -10.49, 11.354], [-5.506, -9.537, 11.354], [-2.478, -8.583, 11.354], [-1.101, -1.907, 11.354], [-7.984, -0.954, 11.354], [-1.652, -11.444, 11.354], [-0.275, -4.768, 11.354], [-7.158, -3.815, 11.354], [-4.13, -2.861, 11.354], [0.551, -7.63, 11.354], [-6.332, -6.676, 11.354], [-3.304, -5.722, 11.354], [-1.376, -6.676, 11.34], [1.652, -5.722, 11.34], [-5.231, -4.768, 11.34], [-0.551, -9.537, 11.34], [2.478, -8.583, 11.34], [-4.405, -7.63, 11.34], [-3.028, -0.954, 11.34], [3.304, -11.444, 11.34], [-3.579, -10.49, 11.34], [-2.202, -3.815, 11.34], [0.826, -2.861, 11.34], [-6.057, -1.907, 11.34], [-0.551, -9.537, 9.217], [2.478, -8.583, 9.217], [-4.405, -7.63, 9.217], [-3.028, -0.954, 9.217], [3.304, -11.444, 9.217], [-3.579, -10.49, 9.217], [-2.202, -3.815, 9.217], [0.826, -2.861, 9.217], [-6.057, -1.907, 9.217], [-1.376, -6.676, 9.217], [1.652, -5.722, 9.217], [-5.231, -4.768, 9.217], [-3.304, -5.722, 9.185], [-0.275, -4.768, 9.185], [-7.158, -3.815, 9.185], [-2.478, -8.583, 9.185], [0.551, -7.63, 9.185], [-6.332, -6.676, 9.185], [-1.652, -11.444, 9.185], [1.376, -10.49, 9.185], [-5.506, -9.537, 9.185], [-4.13, -2.861, 9.185], [-1.101, -1.907, 9.185], [-7.984, -0.954, 9.185], [-2.478, -8.583, 7.12], [0.551, -7.63, 7.12], [-6.332, -6.676, 7.12], [-1.652, -11.444, 7.12], [1.376, -10.49, 7.12], [-5.506, -9.537, 7.12], [-4.13, -2.861, 7.12], [-1.101, -1.907, 7.12], [-7.984, -0.954, 7.12], [-3.304, -5.722, 7.12], [-0.275, -4.768, 7.12], [-7.158, -3.815, 7.12], [-5.231, -4.768, 7.016], [-2.202, -3.815, 7.016], [0.826, -2.861, 7.016], [-4.405, -7.63, 7.016], [-1.376, -6.676, 7.016], [1.652, -5.722, 7.016], [-3.579, -10.49, 7.016], [-0.551, -9.537, 7.016], [2.478, -8.583, 7.016], [-6.057, -1.907, 7.016], [-3.028, -0.954, 7.016], [3.304, -11.444, 7.016]]}}], "run_times": ["starting structure from the learned potential PET-MAD, 2 runs (156 to 180 atoms): 52 to 59 s each on 16 vCPUs (Intel Xeon).", "r²SCAN+rVV10 relaxation in our DFT code, 2 runs (156 to 180 atoms): 602 to 664 s each on 60 vCPUs (AMD EPYC).", "r²SCAN+rVV10 single point in our DFT code, 2 runs (156 to 180 atoms): 342 to 402 s each on 60 vCPUs (AMD EPYC).", "r²SCAN+rVV10 single points on the whole and its two parts in our DFT code, 2 runs (156 to 180 atoms): 183 to 299 s each on 60 vCPUs (AMD EPYC)."]}